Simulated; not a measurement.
{"series": "dissociative adsorption, as the cover of the other sites changes (reaction: GeH₃CH₃(g) → GeH₂CH₃* + H*; crystal: Si; face: (001)-2×1; at the two atoms of one dimer (bare Si and bare Si))", "what_changes": "the cover of the other sites", "about": "These values are gathered from the members' own records, and the series may have further members that aren't given here. A pair of members is compared in the methods that have both. The methods disagree on it if two put it in opposite orders, each by more than any stated margin, and it's otherwise too close to tell if one is within that margin. Signs are counted likewise. A percentage is null where the mean size is within the margin. Agreement between methods doesn't show that they're right.", "quantities": [{"quantity": "the barrier from the lowest earlier minimum on the surface to the saddle, in eV", "methods_and_checks": [{"for": ["Cl", "H"], "about": "Plane-wave PAW DFT on slabs in the DFT code, with no zero-point terms. A learned potential proposed the structures, r²SCAN+rVV10 converged them, and any other method is a single point on those. This sort of step missed our check against measurements. Against 3 measured activation energies of hydrides' and HCl's sticking on Si(001) and Ge(001), with zero-point terms added and the lowest of our mechanisms for each, r²SCAN+rVV10 was off by 0.33 eV on average (98% of their mean size), and too low in each. On the same structures the error was 0.26 eV (77%) in HSE06-D3(BJ), 0.21 eV (62%) in rev-vdW-DF2, 0.19 eV (57%) in RPBE. An apparent activation energy of sticking is only a rough measure of the saddle's energy from the gas. RPBE has no dispersion term, so can put a state that dispersion binds, as it does a large adsorbed molecule, far too high. The methods' agreement is therefore also counted without it. A value “on a cluster” is a hybrid's on the slab, corrected to the named method on a cluster that is cut from it, and so isn't independent of that hybrid's."}, {"for": ["none"], "about": "Plane-wave PAW DFT on slabs in the DFT code, with no zero-point terms. A learned potential proposed the structures, r²SCAN+rVV10 converged them, and any other method is a single point on those. This sort of step missed our check against measurements. Against 3 measured activation energies of hydrides' and HCl's sticking on Si(001) and Ge(001), with zero-point terms added and the lowest of our mechanisms for each, r²SCAN+rVV10 was off by 0.33 eV on average (98% of their mean size), and too low in each. On the same structures the error was 0.26 eV (77%) in HSE06-D3(BJ), 0.21 eV (62%) in rev-vdW-DF2, 0.19 eV (57%) in RPBE. An apparent activation energy of sticking is only a rough measure of the saddle's energy from the gas. RPBE has no dispersion term, so can put a state that dispersion binds, as it does a large adsorbed molecule, far too high. The methods' agreement is therefore also counted without it."}], "members": [{"member": "Cl", "r²SCAN+rVV10": 0.29, "CCSD(T) on a cluster": 0.38, "HSE06-D3(BJ)": 0.28, "rev-vdW-DF2": 0.29, "RPBE": 0.27, "ωB97M-V on a cluster": 0.38}, {"member": "H", "r²SCAN+rVV10": 0.29, "CCSD(T) on a cluster": 0.38, "HSE06-D3(BJ)": 0.28, "rev-vdW-DF2": 0.32, "RPBE": 0.34, "ωB97M-V on a cluster": 0.38}, {"member": "none", "r²SCAN+rVV10": 0.37, "HSE06-D3(BJ)": 0.41, "rev-vdW-DF2": 0.4, "RPBE": 0.21}], "agreement": {"margin": 0.03, "all methods but CCSD(T) on a cluster and RPBE and ωB97M-V on a cluster": {"on_each_member's_sign": {"agree": 3, "disagree": 0}, "on_each_pair's_order": {"agree": 2, "disagree": 0, "too_close_to_tell": 1}}, "all methods": {"on_each_member's_sign": {"agree": 3, "disagree": 0}, "on_each_pair's_order": {"agree": 0, "disagree": 2, "too_close_to_tell": 1}}, "HSE06-D3(BJ) against r²SCAN+rVV10": {"on_each_member's_sign": {"agree": 3, "disagree": 0}, "on_each_pair's_order": {"agree": 2, "disagree": 0, "too_close_to_tell": 1}, "mean_difference": 0.00667, "mean_absolute_difference_as_percent_of_the_mean_size": 6.3, "mean_absolute_difference_in_changes_between_members_as_percent_of_their_mean_size": 62.5}, "rev-vdW-DF2 against r²SCAN+rVV10": {"on_each_member's_sign": {"agree": 3, "disagree": 0}, "on_each_pair's_order": {"agree": 2, "disagree": 0, "too_close_to_tell": 1}, "mean_difference": 0.02, "mean_absolute_difference_as_percent_of_the_mean_size": 6.3, "mean_absolute_difference_in_changes_between_members_as_percent_of_their_mean_size": 37.5}, "RPBE against r²SCAN+rVV10": {"on_each_member's_sign": {"agree": 3, "disagree": 0}, "on_each_pair's_order": {"agree": 0, "disagree": 2, "too_close_to_tell": 1}, "mean_difference": -0.0433, "mean_absolute_difference_as_percent_of_the_mean_size": 24.2, "mean_absolute_difference_in_changes_between_members_as_percent_of_their_mean_size": 262.5}, "CCSD(T) on a cluster against r²SCAN+rVV10": {"on_each_member's_sign": {"agree": 2, "disagree": 0}, "on_each_pair's_order": {"agree": 0, "disagree": 0, "too_close_to_tell": 1}, "mean_difference": 0.09, "mean_absolute_difference_as_percent_of_the_mean_size": 31.0, "mean_absolute_difference_in_changes_between_members_as_percent_of_their_mean_size": null}, "ωB97M-V on a cluster against r²SCAN+rVV10": {"on_each_member's_sign": {"agree": 2, "disagree": 0}, "on_each_pair's_order": {"agree": 0, "disagree": 0, "too_close_to_tell": 1}, "mean_difference": 0.09, "mean_absolute_difference_as_percent_of_the_mean_size": 31.0, "mean_absolute_difference_in_changes_between_members_as_percent_of_their_mean_size": null}}}, {"quantity": "the largest rise on the whole way from the reactants to the products, any desorption included, in eV", "methods_and_checks": [{"for": ["Cl", "H"], "about": "Plane-wave PAW DFT on slabs in the DFT code, with no zero-point terms. A learned potential proposed the structures, r²SCAN+rVV10 converged them, and any other method is a single point on those. This sort of step missed our check against measurements. Against 3 measured activation energies of hydrides' and HCl's sticking on Si(001) and Ge(001), with zero-point terms added and the lowest of our mechanisms for each, r²SCAN+rVV10 was off by 0.33 eV on average (98% of their mean size), and too low in each. On the same structures the error was 0.26 eV (77%) in HSE06-D3(BJ), 0.21 eV (62%) in rev-vdW-DF2, 0.19 eV (57%) in RPBE. An apparent activation energy of sticking is only a rough measure of the saddle's energy from the gas. RPBE has no dispersion term, so can put a state that dispersion binds, as it does a large adsorbed molecule, far too high. The methods' agreement is therefore also counted without it. A value “on a cluster” is a hybrid's on the slab, corrected to the named method on a cluster that is cut from it, and so isn't independent of that hybrid's."}, {"for": ["none"], "about": "Plane-wave PAW DFT on slabs in the DFT code, with no zero-point terms. A learned potential proposed the structures, r²SCAN+rVV10 converged them, and any other method is a single point on those. This sort of step missed our check against measurements. Against 3 measured activation energies of hydrides' and HCl's sticking on Si(001) and Ge(001), with zero-point terms added and the lowest of our mechanisms for each, r²SCAN+rVV10 was off by 0.33 eV on average (98% of their mean size), and too low in each. On the same structures the error was 0.26 eV (77%) in HSE06-D3(BJ), 0.21 eV (62%) in rev-vdW-DF2, 0.19 eV (57%) in RPBE. An apparent activation energy of sticking is only a rough measure of the saddle's energy from the gas. RPBE has no dispersion term, so can put a state that dispersion binds, as it does a large adsorbed molecule, far too high. The methods' agreement is therefore also counted without it."}], "members": [{"member": "Cl", "r²SCAN+rVV10": 0.29, "CCSD(T) on a cluster": 0.38, "HSE06-D3(BJ)": 0.28, "rev-vdW-DF2": 0.29, "RPBE": 0.27, "ωB97M-V on a cluster": 0.38}, {"member": "H", "r²SCAN+rVV10": 0.29, "CCSD(T) on a cluster": 0.38, "HSE06-D3(BJ)": 0.28, "rev-vdW-DF2": 0.32, "RPBE": 0.34, "ωB97M-V on a cluster": 0.38}, {"member": "none", "r²SCAN+rVV10": 0.37, "HSE06-D3(BJ)": 0.41, "rev-vdW-DF2": 0.4, "RPBE": 0.21}], "agreement": {"margin": 0.03, "all methods but CCSD(T) on a cluster and RPBE and ωB97M-V on a cluster": {"on_each_member's_sign": {"agree": 3, "disagree": 0}, "on_each_pair's_order": {"agree": 2, "disagree": 0, "too_close_to_tell": 1}}, "all methods": {"on_each_member's_sign": {"agree": 3, "disagree": 0}, "on_each_pair's_order": {"agree": 0, "disagree": 2, "too_close_to_tell": 1}}, "HSE06-D3(BJ) against r²SCAN+rVV10": {"on_each_member's_sign": {"agree": 3, "disagree": 0}, "on_each_pair's_order": {"agree": 2, "disagree": 0, "too_close_to_tell": 1}, "mean_difference": 0.00667, "mean_absolute_difference_as_percent_of_the_mean_size": 6.3, "mean_absolute_difference_in_changes_between_members_as_percent_of_their_mean_size": 62.5}, "rev-vdW-DF2 against r²SCAN+rVV10": {"on_each_member's_sign": {"agree": 3, "disagree": 0}, "on_each_pair's_order": {"agree": 2, "disagree": 0, "too_close_to_tell": 1}, "mean_difference": 0.02, "mean_absolute_difference_as_percent_of_the_mean_size": 6.3, "mean_absolute_difference_in_changes_between_members_as_percent_of_their_mean_size": 37.5}, "RPBE against r²SCAN+rVV10": {"on_each_member's_sign": {"agree": 3, "disagree": 0}, "on_each_pair's_order": {"agree": 0, "disagree": 2, "too_close_to_tell": 1}, "mean_difference": -0.0433, "mean_absolute_difference_as_percent_of_the_mean_size": 24.2, "mean_absolute_difference_in_changes_between_members_as_percent_of_their_mean_size": 262.5}, "CCSD(T) on a cluster against r²SCAN+rVV10": {"on_each_member's_sign": {"agree": 2, "disagree": 0}, "on_each_pair's_order": {"agree": 0, "disagree": 0, "too_close_to_tell": 1}, "mean_difference": 0.09, "mean_absolute_difference_as_percent_of_the_mean_size": 31.0, "mean_absolute_difference_in_changes_between_members_as_percent_of_their_mean_size": null}, "ωB97M-V on a cluster against r²SCAN+rVV10": {"on_each_member's_sign": {"agree": 2, "disagree": 0}, "on_each_pair's_order": {"agree": 0, "disagree": 0, "too_close_to_tell": 1}, "mean_difference": 0.09, "mean_absolute_difference_as_percent_of_the_mean_size": 31.0, "mean_absolute_difference_in_changes_between_members_as_percent_of_their_mean_size": null}}}, {"quantity": "the saddle's energy from the gas, in eV", "methods_and_checks": [{"for": ["Cl", "H"], "about": "Plane-wave PAW DFT on slabs in the DFT code, with no zero-point terms. A learned potential proposed the structures, r²SCAN+rVV10 converged them, and any other method is a single point on those. This sort of step missed our check against measurements. Against 3 measured activation energies of hydrides' and HCl's sticking on Si(001) and Ge(001), with zero-point terms added and the lowest of our mechanisms for each, r²SCAN+rVV10 was off by 0.33 eV on average (98% of their mean size), and too low in each. On the same structures the error was 0.26 eV (77%) in HSE06-D3(BJ), 0.21 eV (62%) in rev-vdW-DF2, 0.19 eV (57%) in RPBE. An apparent activation energy of sticking is only a rough measure of the saddle's energy from the gas. RPBE has no dispersion term, so can put a state that dispersion binds, as it does a large adsorbed molecule, far too high. The methods' agreement is therefore also counted without it. A value “on a cluster” is a hybrid's on the slab, corrected to the named method on a cluster that is cut from it, and so isn't independent of that hybrid's."}, {"for": ["none"], "about": "Plane-wave PAW DFT on slabs in the DFT code, with no zero-point terms. A learned potential proposed the structures, r²SCAN+rVV10 converged them, and any other method is a single point on those. This sort of step missed our check against measurements. Against 3 measured activation energies of hydrides' and HCl's sticking on Si(001) and Ge(001), with zero-point terms added and the lowest of our mechanisms for each, r²SCAN+rVV10 was off by 0.33 eV on average (98% of their mean size), and too low in each. On the same structures the error was 0.26 eV (77%) in HSE06-D3(BJ), 0.21 eV (62%) in rev-vdW-DF2, 0.19 eV (57%) in RPBE. An apparent activation energy of sticking is only a rough measure of the saddle's energy from the gas. RPBE has no dispersion term, so can put a state that dispersion binds, as it does a large adsorbed molecule, far too high. The methods' agreement is therefore also counted without it."}], "members": [{"member": "Cl", "r²SCAN+rVV10": -0.54, "CCSD(T) on a cluster": -0.42, "HSE06-D3(BJ)": -0.69, "rev-vdW-DF2": -0.5, "RPBE": 0.09, "ωB97M-V on a cluster": -0.51}, {"member": "H", "r²SCAN+rVV10": -0.22, "CCSD(T) on a cluster": -0.07, "HSE06-D3(BJ)": -0.35, "rev-vdW-DF2": -0.16, "RPBE": 0.31, "ωB97M-V on a cluster": -0.18}, {"member": "none", "r²SCAN+rVV10": -0.32, "HSE06-D3(BJ)": -0.41, "rev-vdW-DF2": -0.24, "RPBE": 0.23}], "agreement": {"margin": 0.03, "all methods but CCSD(T) on a cluster and RPBE and ωB97M-V on a cluster": {"on_each_member's_sign": {"agree": 3, "disagree": 0}, "on_each_pair's_order": {"agree": 3, "disagree": 0}}, "all methods": {"on_each_member's_sign": {"agree": 0, "disagree": 3}, "on_each_pair's_order": {"agree": 3, "disagree": 0}}, "HSE06-D3(BJ) against r²SCAN+rVV10": {"on_each_member's_sign": {"agree": 3, "disagree": 0}, "on_each_pair's_order": {"agree": 3, "disagree": 0}, "mean_difference": -0.123, "mean_absolute_difference_as_percent_of_the_mean_size": 34.3, "mean_absolute_difference_in_changes_between_members_as_percent_of_their_mean_size": 18.7}, "rev-vdW-DF2 against r²SCAN+rVV10": {"on_each_member's_sign": {"agree": 3, "disagree": 0}, "on_each_pair's_order": {"agree": 3, "disagree": 0}, "mean_difference": 0.06, "mean_absolute_difference_as_percent_of_the_mean_size": 16.7, "mean_absolute_difference_in_changes_between_members_as_percent_of_their_mean_size": 12.5}, "RPBE against r²SCAN+rVV10": {"on_each_member's_sign": {"agree": 0, "disagree": 3}, "on_each_pair's_order": {"agree": 3, "disagree": 0}, "mean_difference": 0.57, "mean_absolute_difference_as_percent_of_the_mean_size": 158.3, "mean_absolute_difference_in_changes_between_members_as_percent_of_their_mean_size": 31.2}, "CCSD(T) on a cluster against r²SCAN+rVV10": {"on_each_member's_sign": {"agree": 2, "disagree": 0}, "on_each_pair's_order": {"agree": 1, "disagree": 0}, "mean_difference": 0.135, "mean_absolute_difference_as_percent_of_the_mean_size": 35.5, "mean_absolute_difference_in_changes_between_members_as_percent_of_their_mean_size": 9.4}, "ωB97M-V on a cluster against r²SCAN+rVV10": {"on_each_member's_sign": {"agree": 2, "disagree": 0}, "on_each_pair's_order": {"agree": 1, "disagree": 0}, "mean_difference": 0.035, "mean_absolute_difference_as_percent_of_the_mean_size": 9.2, "mean_absolute_difference_in_changes_between_members_as_percent_of_their_mean_size": 3.1}}}, {"quantity": "the adsorption energy, in eV", "methods_and_checks": [{"for": ["Cl", "H"], "about": "Plane-wave PAW DFT on slabs in the DFT code, with no zero-point terms. A learned potential proposed the structures, r²SCAN+rVV10 converged them, and any other method is a single point on those. This sort of step missed our check against measurements. Against 3 measured activation energies of hydrides' and HCl's sticking on Si(001) and Ge(001), with zero-point terms added and the lowest of our mechanisms for each, r²SCAN+rVV10 was off by 0.33 eV on average (98% of their mean size), and too low in each. On the same structures the error was 0.26 eV (77%) in HSE06-D3(BJ), 0.21 eV (62%) in rev-vdW-DF2, 0.19 eV (57%) in RPBE. An apparent activation energy of sticking is only a rough measure of the saddle's energy from the gas. RPBE has no dispersion term, so can put a state that dispersion binds, as it does a large adsorbed molecule, far too high. The methods' agreement is therefore also counted without it. A value “on a cluster” is a hybrid's on the slab, corrected to the named method on a cluster that is cut from it, and so isn't independent of that hybrid's."}, {"for": ["none"], "about": "Plane-wave PAW DFT on slabs in the DFT code, with no zero-point terms. A learned potential proposed the structures, r²SCAN+rVV10 converged them, and any other method is a single point on those. This sort of step missed our check against measurements. Against 3 measured activation energies of hydrides' and HCl's sticking on Si(001) and Ge(001), with zero-point terms added and the lowest of our mechanisms for each, r²SCAN+rVV10 was off by 0.33 eV on average (98% of their mean size), and too low in each. On the same structures the error was 0.26 eV (77%) in HSE06-D3(BJ), 0.21 eV (62%) in rev-vdW-DF2, 0.19 eV (57%) in RPBE. An apparent activation energy of sticking is only a rough measure of the saddle's energy from the gas. RPBE has no dispersion term, so can put a state that dispersion binds, as it does a large adsorbed molecule, far too high. The methods' agreement is therefore also counted without it."}], "members": [{"member": "Cl", "r²SCAN+rVV10": -0.83, "CCSD(T) on a cluster": -0.8, "HSE06-D3(BJ)": -0.96, "rev-vdW-DF2": -0.79, "RPBE": -0.19, "ωB97M-V on a cluster": -0.89}, {"member": "H", "r²SCAN+rVV10": -0.51, "CCSD(T) on a cluster": -0.45, "HSE06-D3(BJ)": -0.63, "rev-vdW-DF2": -0.48, "RPBE": -0.03, "ωB97M-V on a cluster": -0.56}, {"member": "none", "r²SCAN+rVV10": -0.69, "HSE06-D3(BJ)": -0.82, "rev-vdW-DF2": -0.64, "RPBE": 0.01}], "agreement": {"margin": 0.03, "all methods but CCSD(T) on a cluster and RPBE and ωB97M-V on a cluster": {"on_each_member's_sign": {"agree": 3, "disagree": 0}, "on_each_pair's_order": {"agree": 3, "disagree": 0}}, "all methods": {"on_each_member's_sign": {"agree": 1, "disagree": 0, "too_close_to_tell": 2}, "on_each_pair's_order": {"agree": 2, "disagree": 1}}, "HSE06-D3(BJ) against r²SCAN+rVV10": {"on_each_member's_sign": {"agree": 3, "disagree": 0}, "on_each_pair's_order": {"agree": 3, "disagree": 0}, "mean_difference": -0.127, "mean_absolute_difference_as_percent_of_the_mean_size": 18.7, "mean_absolute_difference_in_changes_between_members_as_percent_of_their_mean_size": 3.1}, "rev-vdW-DF2 against r²SCAN+rVV10": {"on_each_member's_sign": {"agree": 3, "disagree": 0}, "on_each_pair's_order": {"agree": 3, "disagree": 0}, "mean_difference": 0.04, "mean_absolute_difference_as_percent_of_the_mean_size": 5.9, "mean_absolute_difference_in_changes_between_members_as_percent_of_their_mean_size": 6.2}, "RPBE against r²SCAN+rVV10": {"on_each_member's_sign": {"agree": 1, "disagree": 0, "too_close_to_tell": 2}, "on_each_pair's_order": {"agree": 2, "disagree": 1}, "mean_difference": 0.607, "mean_absolute_difference_as_percent_of_the_mean_size": 89.7, "mean_absolute_difference_in_changes_between_members_as_percent_of_their_mean_size": 68.8}, "CCSD(T) on a cluster against r²SCAN+rVV10": {"on_each_member's_sign": {"agree": 2, "disagree": 0}, "on_each_pair's_order": {"agree": 1, "disagree": 0}, "mean_difference": 0.045, "mean_absolute_difference_as_percent_of_the_mean_size": 6.7, "mean_absolute_difference_in_changes_between_members_as_percent_of_their_mean_size": 9.4}, "ωB97M-V on a cluster against r²SCAN+rVV10": {"on_each_member's_sign": {"agree": 2, "disagree": 0}, "on_each_pair's_order": {"agree": 1, "disagree": 0}, "mean_difference": -0.055, "mean_absolute_difference_as_percent_of_the_mean_size": 8.2, "mean_absolute_difference_in_changes_between_members_as_percent_of_their_mean_size": 3.1}}}, {"quantity": "the reaction energy, in eV", "methods_and_checks": [{"for": ["Cl", "H"], "about": "Plane-wave PAW DFT on slabs in the DFT code, with no zero-point terms. A learned potential proposed the structures, r²SCAN+rVV10 converged them, and any other method is a single point on those. This sort of step missed our check against measurements. Against 3 measured activation energies of hydrides' and HCl's sticking on Si(001) and Ge(001), with zero-point terms added and the lowest of our mechanisms for each, r²SCAN+rVV10 was off by 0.33 eV on average (98% of their mean size), and too low in each. On the same structures the error was 0.26 eV (77%) in HSE06-D3(BJ), 0.21 eV (62%) in rev-vdW-DF2, 0.19 eV (57%) in RPBE. An apparent activation energy of sticking is only a rough measure of the saddle's energy from the gas. RPBE has no dispersion term, so can put a state that dispersion binds, as it does a large adsorbed molecule, far too high. The methods' agreement is therefore also counted without it. A value “on a cluster” is a hybrid's on the slab, corrected to the named method on a cluster that is cut from it, and so isn't independent of that hybrid's."}, {"for": ["none"], "about": "Plane-wave PAW DFT on slabs in the DFT code, with no zero-point terms. A learned potential proposed the structures, r²SCAN+rVV10 converged them, and any other method is a single point on those. This sort of step missed our check against measurements. Against 3 measured activation energies of hydrides' and HCl's sticking on Si(001) and Ge(001), with zero-point terms added and the lowest of our mechanisms for each, r²SCAN+rVV10 was off by 0.33 eV on average (98% of their mean size), and too low in each. On the same structures the error was 0.26 eV (77%) in HSE06-D3(BJ), 0.21 eV (62%) in rev-vdW-DF2, 0.19 eV (57%) in RPBE. An apparent activation energy of sticking is only a rough measure of the saddle's energy from the gas. RPBE has no dispersion term, so can put a state that dispersion binds, as it does a large adsorbed molecule, far too high. The methods' agreement is therefore also counted without it."}], "members": [{"member": "Cl", "r²SCAN+rVV10": -2.66, "CCSD(T) on a cluster": -2.69, "HSE06-D3(BJ)": -2.76, "rev-vdW-DF2": -2.43, "RPBE": -1.79, "ωB97M-V on a cluster": -2.73}, {"member": "H", "r²SCAN+rVV10": -2.57, "CCSD(T) on a cluster": -2.59, "HSE06-D3(BJ)": -2.67, "rev-vdW-DF2": -2.36, "RPBE": -1.84, "ωB97M-V on a cluster": -2.65}, {"member": "none", "r²SCAN+rVV10": -2.49, "HSE06-D3(BJ)": -2.56, "rev-vdW-DF2": -2.26, "RPBE": -1.77}], "agreement": {"margin": 0.03, "all methods but CCSD(T) on a cluster and RPBE and ωB97M-V on a cluster": {"on_each_member's_sign": {"agree": 3, "disagree": 0}, "on_each_pair's_order": {"agree": 3, "disagree": 0}}, "all methods": {"on_each_member's_sign": {"agree": 3, "disagree": 0}, "on_each_pair's_order": {"agree": 1, "disagree": 1, "too_close_to_tell": 1}}, "HSE06-D3(BJ) against r²SCAN+rVV10": {"on_each_member's_sign": {"agree": 3, "disagree": 0}, "on_each_pair's_order": {"agree": 3, "disagree": 0}, "mean_difference": -0.09, "mean_absolute_difference_as_percent_of_the_mean_size": 3.5, "mean_absolute_difference_in_changes_between_members_as_percent_of_their_mean_size": 17.6}, "rev-vdW-DF2 against r²SCAN+rVV10": {"on_each_member's_sign": {"agree": 3, "disagree": 0}, "on_each_pair's_order": {"agree": 3, "disagree": 0}, "mean_difference": 0.223, "mean_absolute_difference_as_percent_of_the_mean_size": 8.7, "mean_absolute_difference_in_changes_between_members_as_percent_of_their_mean_size": 11.8}, "RPBE against r²SCAN+rVV10": {"on_each_member's_sign": {"agree": 3, "disagree": 0}, "on_each_pair's_order": {"agree": 1, "disagree": 1, "too_close_to_tell": 1}, "mean_difference": 0.773, "mean_absolute_difference_as_percent_of_the_mean_size": 30.1, "mean_absolute_difference_in_changes_between_members_as_percent_of_their_mean_size": 88.2}, "CCSD(T) on a cluster against r²SCAN+rVV10": {"on_each_member's_sign": {"agree": 2, "disagree": 0}, "on_each_pair's_order": {"agree": 1, "disagree": 0}, "mean_difference": -0.025, "mean_absolute_difference_as_percent_of_the_mean_size": 1.0, "mean_absolute_difference_in_changes_between_members_as_percent_of_their_mean_size": 11.1}, "ωB97M-V on a cluster against r²SCAN+rVV10": {"on_each_member's_sign": {"agree": 2, "disagree": 0}, "on_each_pair's_order": {"agree": 1, "disagree": 0}, "mean_difference": -0.075, "mean_absolute_difference_as_percent_of_the_mean_size": 2.9, "mean_absolute_difference_in_changes_between_members_as_percent_of_their_mean_size": 11.1}}}]}